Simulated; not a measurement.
{"formula": "YCoRu2Ga4", "space_group": "R-3m", "property": "orbital make-up of the electronic states", "method": {"name": "r²SCAN, with Löwdin's projections of the states", "program": "our DFT code", "known_error": "In our tests on 61 crystals, our DFT code and VASP agreed within 0.05 eV on a centre and 1 point on a share nine times in ten, but another choice of orbitals often changes a share by 10 to 60% of itself, and typically moves a centre by 0.1 eV, or by 0.3 for an early metal's d and 0.7 for a metal's p."}, "notes": ["Our DFT code projects the states on free atoms' orbitals, made orthogonal by Löwdin's method, and our own script averages over energy, so counts and shares are approximate.", "A shell's centre is the mean energy of the middle 80% of its filled states, over all its element's atoms, and its marks are the means around their 10% and 90% points. Its count includes its share of the bonds, so a formally empty shell has one too.", "Energies are from the Fermi level, and states are counted down to −12 eV, or −17 for Y 4d, Ga 4s and Ga 4p. A shell may have gaps between its marks, so its centre is a mean and needn't be a level. Weight in a distant band can pull a mark far out, and the centre too.", "Densities of states are of both spins, and are converged to about 5%, except beside narrow peaks and in dips. Those at the Fermi level are averaged over about 0.1 eV, so beside a steep edge they take in its tail.", "The rest of the states lies in shells that aren't named, such as most elements' outer s, or in no orbital, as between the atoms. Most metals' empty p shells aren't projected on, so their neighbours' counts and shares take in part of that weight.", "The d shell of Y is wide enough to take in part of the neighbours' states, so its weight in the filled states and at the Fermi level can be too high.", "The remaining notes are on the crystal's structure and ground state.", "r²SCAN puts the magnetic metals Cr, Fe and Co too low in energy beside many of their compounds, so one that has been made can seem unstable, most of all where that element is among its competing phases."], "caution": "The crystal's structure or ground state is in some doubt; see the notes after the results.", "values": {"filled_shells": {"Y 4d": {"electrons_per_atom": 2.0, "centre_eV": -2.21, "lower_mark_eV": -6.5, "upper_mark_eV": -0.5}, "Co 3d": {"electrons_per_atom": 8.0, "centre_eV": -1.66, "lower_mark_eV": -3.6, "upper_mark_eV": -0.6}, "Ru 4d": {"electrons_per_atom": 7.5, "centre_eV": -2.18, "lower_mark_eV": -4.9, "upper_mark_eV": -0.7}, "Ga 4s": {"electrons_per_atom": 1.0, "centre_eV": -7.15, "lower_mark_eV": -9.7, "upper_mark_eV": -3.6}, "Ga 4p": {"electrons_per_atom": 2.1, "centre_eV": -3.61, "lower_mark_eV": -7.9, "upper_mark_eV": -0.9}}, "states_at_the_fermi_level_per_eV_per_atom": 0.49, "mean_states_per_eV_per_atom_in_ranges_from_the_fermi_level": {"−1.5 to 0 eV": 0.98, "−0.3 to 0 eV": 0.49, "0 to 0.3 eV": 0.52, "0 to 1.5 eV": 0.48}, "shares_at_the_fermi_level_percent": {"Ru 4d": 40, "Ga 4p": 20, "Co 3d": 17, "Y 4d": 15, "Ga 4s": 3, "the rest": 4}, "states_at_the_fermi_level_per_eV_per_atom_of_its_element": {"Y 4d": 0.61, "Co 3d": 0.68, "Ru 4d": 0.79, "Ga 4s": 0.03, "Ga 4p": 0.2}}, "structure": {"cell": {"a": 4.166, "c": 25.15}, "sites": [["Y", "3a", 0, 0, 0], ["Co", "3b", 0, 0, 0.5], ["Ru", "6c", 0, 0, 0.2363], ["Ga", "6c", 0, 0, 0.1338], ["Ga", "6c", 0, 0, 0.4033]], "relaxed_in": "r²SCAN", "starting_structure": "a calculated one from the Alexandria database"}, "ground_state": {"method": "r²SCAN", "program": "our DFT code", "energy_above_hull_meV_per_atom": 110, "magnetic_order": "antiferromagnetic"}, "notes_on_the_results": {"notes": ["Within 1.5 eV of the Fermi level the density of states, per eV and atom and averaged over about 0.1 eV, is highest (1.57) at −1.10 eV. It stays above half of that from −2.12 to −0.68 eV, which reaches beyond those 1.5 eV. Within 1.5 eV of the Fermi level it is lowest (0.35) at +0.60 eV.", "The remaining notes are on the crystal's structure and ground state.", "Only some starts reach its moments, and DFT often gives such a metal moments that the real one lacks, so this one's may not be real."]}, "run_times": {"this_property": ["Our DFT code, r²SCAN single point with density of states (16 atoms, 225 k-points, 1,280-point k-mesh for the density of states, spin-polarised): 1.8 min on 16 vCPUs (AMD EPYC)."]}}